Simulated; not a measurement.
{"formula": "TiCoB", "space_group": "Pnma", "property": "orbital make-up of the electronic states", "method": {"name": "r²SCAN, with Löwdin's projections of the states", "program": "our DFT code", "known_error": "In our tests on 61 crystals, our DFT code and VASP agreed within 0.05 eV on a centre and 1 point on a share nine times in ten, but another choice of orbitals often changes a share by 10 to 60% of itself, and typically moves a centre by 0.1 eV, or by 0.3 for an early metal's d and 0.7 for a metal's p."}, "notes": ["Our DFT code projects the states on free atoms' orbitals, made orthogonal by Löwdin's method, and our own script averages over energy, so counts and shares are approximate.", "A shell's centre is the mean energy of the middle 80% of its filled states, over all its element's atoms, and its marks are the means around their 10% and 90% points. Its count includes its share of the bonds, so a formally empty shell has one too.", "Energies are from the Fermi level, and states are counted down to −12 eV, or −17 for Ti 3d and B 2p. A shell may have gaps between its marks, so its centre is a mean and needn't be a level. Weight in a distant band can pull a mark far out, and the centre too.", "Densities of states are of both spins, and are converged to about 5%, except beside narrow peaks and in dips. Those at the Fermi level are averaged over about 0.1 eV, so beside a steep edge they take in its tail.", "The rest of the states lies in shells that aren't named, such as most elements' outer s, or in no orbital, as between the atoms. Most metals' empty p shells aren't projected on, so their neighbours' counts and shares take in part of that weight.", "The remaining notes are on the crystal's structure and ground state.", "r²SCAN puts the magnetic metals Cr, Fe and Co too low in energy beside many of their compounds, so one that has been made can seem unstable, most of all where that element is among its competing phases."], "caution": "The crystal's structure or ground state is in some doubt; see the notes after the results.", "values": {"filled_shells": {"Ti 3d": {"electrons_per_atom": 2.8, "centre_eV": -2.31, "lower_mark_eV": -5.9, "upper_mark_eV": -0.4}, "Co 3d": {"electrons_per_atom": 7.8, "centre_eV": -2.22, "lower_mark_eV": -4.2, "upper_mark_eV": -0.7}, "B 2p": {"electrons_per_atom": 2.8, "centre_eV": -3.44, "lower_mark_eV": -5.5, "upper_mark_eV": -1.0}}, "states_at_the_fermi_level_per_eV_per_atom": 0.54, "mean_states_per_eV_per_atom_in_ranges_from_the_fermi_level": {"−1.5 to 0 eV": 0.86, "−0.3 to 0 eV": 0.65, "0 to 0.3 eV": 0.54, "0 to 1.5 eV": 0.62}, "shares_at_the_fermi_level_percent": {"Ti 3d": 40, "Co 3d": 39, "B 2p": 16, "the rest": 5}, "states_at_the_fermi_level_per_eV_per_atom_of_its_element": {"Ti 3d": 0.64, "Co 3d": 0.63, "B 2p": 0.26}}, "structure": {"cell": {"a": 5.637, "b": 3.289, "c": 6.613}, "sites": [["Ti", "4c", 0.0267, 0.25, 0.184], ["Co", "4c", 0.153, 0.25, 0.5622], ["B", "4c", 0.2815, 0.25, 0.8802]], "relaxed_in": "r²SCAN", "starting_structure": "a calculated one from the Open Quantum Materials Database"}, "ground_state": {"method": "r²SCAN", "program": "our DFT code", "energy_above_hull_meV_per_atom": 77, "magnetic_order": "none"}, "notes_on_the_results": {"notes": ["Within 1.5 eV of the Fermi level the density of states, per eV and atom and averaged over about 0.1 eV, is highest (1.28) at −0.90 eV. Within 1.5 eV of the Fermi level it is lowest (0.22) at +1.05 eV.", "The remaining notes are on the crystal's structure and ground state.", "Another structure of this formula, one from OQMD in space group P-62m, lies 60 meV per atom below the crystal."]}, "run_times": {"this_property": ["Our DFT code, r²SCAN single point with density of states (12 atoms, 462 k-points, 2,400-point k-mesh for the density of states): 79 s on 16 vCPUs (Intel Xeon)."]}}